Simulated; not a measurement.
{"formula": "Zr4RhGe", "space_group": "I422", "property": "electric field gradients and quadrupole couplings", "method": {"name": "r²SCAN", "program": "dft", "known_error": "In our tests on 74 crystals, 83 quadrupole couplings of various elements lay typically 10% from the measured ones, and within 25% four times in five, though small ones can be far off."}, "notes": ["The gradients are for atoms at rest. Vzz is the tensor's principal value of largest size. A coupling is the size of eQVzz/h, for the isotope's tabulated quadrupole moment Q (Stone, IAEA, INDC(NDS)-0833, 2021)."], "caution": "Some of these results are doubtful; see the notes after them.", "values": {"sites": {"Zr": {"Vzz_1e21_V_per_m2": 6.08, "asymmetry": 0.64, "isotope": "91Zr", "quadrupole_coupling_size_MHz": 25.9, "highest_NQR_line_MHz": 7.27}, "Rh": {"Vzz_1e21_V_per_m2": -5.94, "asymmetry": 0.0}, "Ge": {"Vzz_1e21_V_per_m2": 8.49, "asymmetry": 0.0, "Vzz_axis": "along c (towards a neighbouring Rh)", "isotope": "73Ge", "quadrupole_coupling_size_MHz": 40.2, "highest_NQR_line_MHz": 6.7}}}, "structure": {"cell": {"a": 6.6, "c": 5.459}, "sites": [["Zr", "8j", 0.3403, 0.8403, 0.25], ["Rh", "2a", 0, 0, 0], ["Ge", "2b", 0, 0, 0.5]], "relaxed_in": "r²SCAN", "starting_structure": "a calculated one from the Alexandria database"}, "ground_state": {"method": "r²SCAN", "program": "dft", "energy_above_hull_meV_per_atom": 36, "magnetic_order": "none"}, "notes_on_the_results": {"notes": ["By Löwdin's projections, Ge's p orbital along the axis of Vzz holds 1.01 electrons, and the two across it 1.13 each on average. These counts move charge from anions to cations, so they compare only between sites with like neighbours, and to about 0.03 electron. In our tests an imbalance of under 0.2 electron followed the gradient poorly.", "At Zr and Rh, a coarser mesh of k-points may change the gradient by up to a quarter, or by 0.04 × 10²¹ V/m² where it is small."]}, "run_times": {"this_property": ["r²SCAN single point with electric field gradients (6 atoms, 15×15×15 k-mesh): 17 s on 16 vCPUs (Intel Xeon).", "r²SCAN single point with electric field gradients (6 atoms, 1,536 k-points): 14 s on 4 vCPUs (AMD EPYC).", "r²SCAN single point (6 atoms, 9×9×9 k-mesh): 12 s on 4 vCPUs (AMD EPYC).", "Together these used 6.3 vCPU-minutes."]}}